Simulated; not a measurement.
{"title": "Co-reactant's ligand exchange, on β-Si₃N₄(0001) with 6.0 NH₂ and 6.0 NH per nm²: first SiH₂(NHtBu)₂ binds at N–H and loses NHtBu as tBuNH₂; and in this step NH₃ replaces the grafted group's NHtBu with NH₂, releasing tBuNH₂, helped by one NH₃ from the gas, which passes the proton on", "sort": "co-reactant's ligand exchange", "process": "Steps of this sort occur in a co-reactant's half-cycle of atomic layer deposition. These molecules and this surface are one of many combinations that were calculated for comparison, and need not be a working process.", "equation": "N–SiH₂(NHtBu)* + NH₃ + NH₃ → N–SiH₂(NH₂)* + tBuNH₂ + NH₃", "notation": "A star marks what is bound to the surface. The atoms before a grafted atom count the surface's hydrogens that its ligands have taken, and it may be bonded to more. NHtBu is tert-butylamido. Energies from the gas include the helping molecule's own adsorption.", "surface": "β-Si₃N₄(0001) with 6.0 NH₂ and 6.0 NH per nm², carrying the product of N–H* + SiH₂(NHtBu)₂ → N–SiH₂(NHtBu)* + tBuNH₂. Its Si atom is bonded to one NH of the face's own", "molecules": ["SiH₂(NHtBu)₂, bis(tert-butylamino)silane (BTBAS)", "NH₃, ammonia", "tBuNH₂, tert-butylamine"], "series": [{"series": "on β-Si₃N₄(0001) with 6.0 NH₂ and 6.0 NH per nm²: first SiH₂L₂ binds at N–H and loses L as HL; and in this step NH₃ replaces the grafted group's L with NH₂, releasing HL, helped by one NH₃ from the gas, which passes the proton on", "what_changes": "the ligand L", "here": "NHtBu"}, {"series": "on β-Si₃N₄(0001) with 6.0 NH₂ and 6.0 NH per nm²: first SiH₂(NHtBu)₂ binds at N–H and loses NHtBu as tBuNH₂; and in this step NH₃ replaces the grafted group's NHtBu with NH₂, releasing tBuNH₂, with or without a helper, whose own adsorption counts in energies from the gas", "what_changes": "the helping molecule", "here": "one NH₃ from the gas, which passes the proton on"}], "method": {"slab": "The slab was cut from the bulk crystal, with five atomic planes. Its lowest layers are held at the bulk's places, and their cut bonds are capped with H. Its top was annealed with the learned potential PET-MAD-S 1.6, and r²SCAN+rVV10 then chose among several forms. The cell has r²SCAN+rVV10's own lattice constants. The crystal's own narrow channels run straight through the slab, to its held back. For this record DFT relaxed all but the 60 held atoms of the slab's 176 (Si₄₆C₄H₅₆N₇₀), in a periodic cell of 13.16 by 13.16 Å at 120° (1.50 nm²) that is 27.5 Å high. Any DFT that went into making the slab beforehand, as for its lattice constants, was done in our DFT code, another plane-wave PAW code.", "dft": "Plane-wave PAW DFT in VASP 6.6.1, with a cutoff of 500 eV, the Γ point alone, Gaussian smearing of 0.01 eV and a dipole correction. Each gas is one molecule in a box, at the same cutoff. The PAW datasets are VASP's C_GW_new, H_GW, N_GW_new and Si, whose projectors are applied in real space on slabs. Structures were converged on r²SCAN+rVV10's own forces, to 0.03 eV/Å unless a doubt says otherwise, by our optimiser, in which a learned potential only chooses the next point. Each energy is then a single point from a fresh start, with its total moment held at a whole number. Where a closed shell on a slab had orbitals that polarise easily, or a narrow gap, a start with opposed moments was tried too, and a triplet if that won, if the gap was narrow or, in r²SCAN+rVV10, if one atom had filled and empty levels close together. A molecule with a small gap was tried at other total moments. Other methods began from r²SCAN+rVV10's moments, and on a slab kept an open shell's total. The lowest state is given, and that search can miss a lower one. The values in HSE06-D3(BJ), rev-vdW-DF2 and RPBE are such single points on r²SCAN+rVV10's structures, and not those methods' own minima or saddles. RPBE has no dispersion term, so can put a state that dispersion binds, as it does a large adsorbed molecule, far too high. Short launches in RPBE start each run, seed its spins, and print the charges of r²SCAN+rVV10's orbitals, which they then hold still. Their energies and forces, of which VASP can warn, aren't used.", "search": "Paths were searched with the potential PET-MAD (PET-MAD-S 1.6, learned from r²SCAN without spin), with D3(BJ) added. From 1 choice of reacting atoms it relaxed 224 poses with the bonds half made, tried to climb from 32 of them to saddles, and drove the bonds from 20 other starts, and found 52 paths, repeats included. A second learned potential made 179 further searches for saddles and relaxed 200 poses of the adsorbed gas. The path that is given began as the second potential's proposal. 9 of the lowest paths were then tried in DFT. The record gives one that runs downhill from the gas if there is one, and otherwise the lowest, preferring those without side reactions. Each saddle has a negative curvature in DFT, and was followed down on both sides. A lower path, or another reaction altogether, may exist. Any barrier between the gas and the path's start wasn't searched for in DFT.", "clusters": "A value “on a cluster” is the slab's in HSE06-D3(BJ), plus the named method's less HSE06-D3(BJ)'s on C4H20N4Si, which is cut from each structure around the reacting atoms, with H on its 1 cut bonds. A gas is its own cluster. Those runs are PySCF's, all-electron and scalar-relativistic (X2C), with density fitting and no counterpoise correction. The functionals are in x2c-TZVPPall with added diffuse functions, and the VV10 and rVV10 terms are evaluated on densities that were converged without them. CCSD(T) is on restricted Hartree–Fock orbitals in x2c-TZVPPall, with a frozen core, and without the empty natural orbitals that MP2 and HSE06 hardly fill. MP2 adds those orbitals and the step to x2c-QZVPPall with diffuse functions, without extrapolating. Whatever the cluster leaves out, such as most of a molecule's binding by dispersion, stays the hybrid's. As a test of the cut, the change from r²SCAN+rVV10 to HSE06-D3(BJ) in the barrier differs by 0.01 eV between cluster and slab, or 1% of that value. In six other cases, ωB97M-V's values on a cluster lay a mean 0.07 eV (6%) from its values on the whole slab in our DFT code, mostly binding more, and 0.19 eV (25%) for one adsorption.", "zero_point_terms": "They are harmonic, from the vibrations of 16 atoms at and around the reacting bonds, with all the others held. Each is for r²SCAN+rVV10's own states, and needn't suit a method whose value is between others. None is given for a value whose free molecule isn't wholly among those atoms. DFT's are from central differences of 0.03 Å, which soften the turning of an X–H, so that a free H₂'s or HF's reads up to about 200i cm⁻¹. "}, "known_errors": ["This sort of step missed our check against measurements. Against 4 measured apparent activation energies, of silanes with silica's OH and of water with Al–CH₃, with zero-point terms added, r²SCAN+rVV10 was off by 0.27 eV on average (31% of their mean size), and too low in 2. On the same structures the error was 0.26 eV (30%) in HSE06-D3(BJ), 0.28 eV (33%) in rev-vdW-DF2, 0.48 eV (56%) in RPBE. Of 5 differences over 0.3 eV between those cases, r²SCAN+rVV10 had the right sign in 3, and was off by 0.45 eV (55%) on average. One reference was measured in supercritical CO₂, and one is our slope through two measured rates. No barrier of a metal precursor, or on a nitride, was checked. As a rough test of energies, one molecule's ligand exchanges in r²SCAN+rVV10 released this share of a whole cycle's measured heat, which includes the film's condensation: 72% for Al₂O₃. These checks, and any counts of repeated searches, are from calculations in our DFT code, another code. On our DFT code's structures for 81 cases, VASP's barriers and energies differed from that code's by a mean 0.016 eV in r²SCAN+rVV10 (1.4% of their mean size), by 0.009 eV or less in HSE06-D3(BJ) and RPBE (under 1%), and by 0.031 eV in rev-vdW-DF2 (3%). In the 38 quickest of 64 cases that were repeated whole, r²SCAN+rVV10's values differed by a median 0.013 eV (1%). But three of those searches ended with another path or site, and had values up to fourfold, or 1.5 eV, apart.", "In 97 random steps of this kind, searched with one potential, a second search with twice the tries found a path more than 0.1 eV lower, or one with no barrier, in 16, where barriers averaged 0.9 eV. Three slower ones hadn't ended, and neither search can find a mechanism that wasn't among its routes.", "In our DFT code, a finer k-mesh moved barriers and reaction energies by under 0.01 eV on average (under 1%), and by 0.17 eV at most.", "Energies are electronic ones, extrapolated to no smearing, with no zero-point, thermal or entropy terms and no spin–orbit coupling. They hold for this slab and coverage, and the slab's size wasn't varied for this case."], "doubts": ["Some of these results are doubtful; see the notes after them."], "reacting_bonds": {"site_and_mechanism": "at the grafted Si, with NH₃ passing the proton on", "bonds_to_form": ["H178–N181", "H182–N166", "Si159–N177"], "bonds_to_break": ["N181–H182", "N177–H178"], "bonds_free_to_break_or_stay": ["Si159–N166"]}, "outcome": "One saddle was found on the path.", "values": [{"quantity": "barrier", "definition": "The energy of the saddle less that of the adsorbed complex. The path itself starts 0.60 eV above the latter, and no barrier between those two was calculated.", "eV": {"r²SCAN+rVV10": 1.18, "CCSD(T) on a cluster": 1.48, "HSE06-D3(BJ)": 1.27, "rev-vdW-DF2": 1.13, "RPBE": 1.3, "ωB97M-V on a cluster": 1.46}, "agreement": "The slab's 3 methods with dispersion span 0.14 eV, or 12% of r²SCAN+rVV10's value.", "zero_point_term_to_add_eV": {"r²SCAN+rVV10": 0.01}}, {"quantity": "saddle's energy from the gas", "definition": "The energy of the saddle less that of the reactants apart. It's negative where the saddle lies below the gas's level.", "eV": {"r²SCAN+rVV10": 0.42, "CCSD(T) on a cluster": 0.77, "HSE06-D3(BJ)": 0.53, "rev-vdW-DF2": 0.43, "RPBE": 1.14, "ωB97M-V on a cluster": 0.75}, "agreement": "The slab's 3 methods with dispersion agree on the sign, and span 0.11 eV, or 26% of r²SCAN+rVV10's value. RPBE, without dispersion, has the same sign as r²SCAN+rVV10.", "zero_point_term_to_add_eV": {"r²SCAN+rVV10": 0.13}}, {"quantity": "reverse barrier", "definition": "The energy of the saddle less that of the path's end.", "eV": {"r²SCAN+rVV10": 1.02, "CCSD(T) on a cluster": 1.32, "HSE06-D3(BJ)": 1.09, "rev-vdW-DF2": 0.94, "RPBE": 1.13, "ωB97M-V on a cluster": 1.31}, "agreement": "The slab's 3 methods with dispersion span 0.15 eV, or 15% of r²SCAN+rVV10's value.", "zero_point_term_to_add_eV": {"r²SCAN+rVV10": -0.03}}, {"quantity": "adsorption energy", "definition": "The energy of the adsorbed complex less that of the reactants apart. It's negative where the gas binds, before it reacts. Only places near the reacting sites were searched.", "eV": {"r²SCAN+rVV10": -0.75, "CCSD(T) on a cluster": -0.71, "HSE06-D3(BJ)": -0.74, "rev-vdW-DF2": -0.7, "RPBE": -0.17, "ωB97M-V on a cluster": -0.71}, "agreement": "The slab's 3 methods with dispersion agree on the sign, and span 0.05 eV, or 7% of r²SCAN+rVV10's value. RPBE, without dispersion, has the same sign as r²SCAN+rVV10.", "zero_point_term_to_add_eV": {"r²SCAN+rVV10": 0.12}}, {"quantity": "reaction energy", "definition": "The energy of the products apart less that of the reactants apart. It's negative where the step releases energy. The surface after was relaxed from this path's end, and may not be in its lowest form.", "eV": {"r²SCAN+rVV10": 0.1, "CCSD(T) on a cluster": 0.14, "HSE06-D3(BJ)": 0.14, "rev-vdW-DF2": 0.09, "RPBE": -0.31, "ωB97M-V on a cluster": 0.13}, "agreement": "The slab's 3 methods with dispersion agree on the sign, and span 0.05 eV. RPBE, without dispersion, has the opposite sign to r²SCAN+rVV10."}, {"quantity": "reaction energy before anything leaves", "definition": "The energy of the path's end less that of the reactants apart.", "eV": {"r²SCAN+rVV10": -0.6, "CCSD(T) on a cluster": -0.55, "HSE06-D3(BJ)": -0.56, "rev-vdW-DF2": -0.52, "RPBE": 0.01, "ωB97M-V on a cluster": -0.56}, "agreement": "The slab's 3 methods with dispersion agree on the sign, and span 0.08 eV, or 13% of r²SCAN+rVV10's value.", "zero_point_term_to_add_eV": {"r²SCAN+rVV10": 0.16}}, {"quantity": "desorption energy of what leaves", "definition": "The energy of the products apart less that of the path's end. It includes the surface's relaxation afterwards, and no barrier to it was searched for.", "eV": {"r²SCAN+rVV10": 0.7, "CCSD(T) on a cluster": 0.68, "HSE06-D3(BJ)": 0.7, "rev-vdW-DF2": 0.61, "RPBE": -0.31, "ωB97M-V on a cluster": 0.69}, "agreement": "The slab's 3 methods with dispersion agree on the sign, and span 0.09 eV, or 13% of r²SCAN+rVV10's value. RPBE, without dispersion, has the opposite sign to r²SCAN+rVV10."}], "rate_constants": {"about": "log₁₀ of rates in s⁻¹ over one saddle at one site, by harmonic transition-state theory. Each takes its method's energies, and r²SCAN+rVV10's quantum vibrations of the atoms that the zero-point terms cover, with those under 50 cm⁻¹ raised to that. The spread is that of the methods with dispersion. It isn't the whole error, since tunnelling, other paths, anharmonic motion and the other atoms' entropy are left out. None is given where a barrier is too low for the theory, or from a molecule that the method binds by under 3kT. They haven't been checked against measurements, and aren't rates of growth or etching.", "tables": [{"of": "From the adsorbed complex over the saddle. The molecule can desorb instead, so this doesn't rank gases by how readily they react.", "rates": [{"celsius": 100, "log10_per_second": {"r²SCAN+rVV10": -6.0, "CCSD(T) on a cluster": -10.0, "HSE06-D3(BJ)": -7.2, "rev-vdW-DF2": -5.3, "RPBE": null, "ωB97M-V on a cluster": -9.8}, "spread_in_decades": 4.7}, {"celsius": 200, "log10_per_second": {"r²SCAN+rVV10": -2.9, "CCSD(T) on a cluster": -6.1, "HSE06-D3(BJ)": -3.9, "rev-vdW-DF2": -2.4, "RPBE": null, "ωB97M-V on a cluster": -5.9}, "spread_in_decades": 3.7}, {"celsius": 300, "log10_per_second": {"r²SCAN+rVV10": -0.9, "CCSD(T) on a cluster": -3.6, "HSE06-D3(BJ)": -1.7, "rev-vdW-DF2": -0.5, "RPBE": null, "ωB97M-V on a cluster": -3.4}, "spread_in_decades": 3.1}, {"celsius": 400, "log10_per_second": {"r²SCAN+rVV10": 0.4, "CCSD(T) on a cluster": -1.8, "HSE06-D3(BJ)": -0.3, "rev-vdW-DF2": 0.8, "RPBE": null, "ωB97M-V on a cluster": -1.7}, "spread_in_decades": 2.6}]}, {"of": "Backwards from the path's end over the saddle. The molecule can desorb instead, so this doesn't rank gases by how readily they react.", "rates": [{"celsius": 100, "log10_per_second": {"r²SCAN+rVV10": -2.5, "CCSD(T) on a cluster": -6.4, "HSE06-D3(BJ)": -3.4, "rev-vdW-DF2": -1.4, "RPBE": null, "ωB97M-V on a cluster": -6.4}, "spread_in_decades": 5.0}, {"celsius": 200, "log10_per_second": {"r²SCAN+rVV10": 0.1, "CCSD(T) on a cluster": -3.0, "HSE06-D3(BJ)": -0.6, "rev-vdW-DF2": 1.0, "RPBE": null, "ωB97M-V on a cluster": -2.9}, "spread_in_decades": 4.0}, {"celsius": 300, "log10_per_second": {"r²SCAN+rVV10": 1.8, "CCSD(T) on a cluster": -0.8, "HSE06-D3(BJ)": 1.2, "rev-vdW-DF2": 2.5, "RPBE": null, "ωB97M-V on a cluster": -0.7}, "spread_in_decades": 3.3}, {"celsius": 400, "log10_per_second": {"r²SCAN+rVV10": 2.9, "CCSD(T) on a cluster": 0.7, "HSE06-D3(BJ)": 2.4, "rev-vdW-DF2": 3.5, "RPBE": null, "ωB97M-V on a cluster": 0.8}, "spread_in_decades": 2.8}]}]}, "notes": ["Where two minima follow each other on the path, the saddle between them wasn't located. They can differ in conformation or in bonding.", "A separate search over sites and conformers found no product of this equation alone that lies more than 0.05 eV below this path's.", "HSE06-D3(BJ)'s exact exchange is on VASP's coarser grid (PRECFOCK = Fast). "], "states": {"about": "All of these are r²SCAN+rVV10's, unless a key names another method. An atom's number is its place in the cell, and a bonded neighbour is any atom within about 1.3 times the sum of the covalent radii, which at a saddle can be a mere contact. Energies count from the surface before the step, with any arriving gas far away. An imaginary wavenumber is from DFT's curvature along a direction that the optimiser's model gave, so its size is roughly a lower limit. Stiff vibrations are the harmonic ones above 1300 cm⁻¹, of the atoms around the reacting bonds alone. A slab's gap and edges are those of the whole thin slab at its k-points, surface states and underside included, so they aren't the material's own. Where a molecule has no bound empty level, its LUMO is a state of its box. The dipole is the whole cell's, and is positive where its positive end is on top. Bader's charges are from VASP's smooth valence density, in basins that critic2 found, and in tests lay up to 0.23 e from those of our DFT code (about 6% of Si's, and 10% of H's). ", "in_order": [{"state": "the surface before the step", "is": "a minimum", "lengths_Å": {"Si159–N166": 1.71}, "stiff_vibrations_per_cm": [1385, 2138, 2162, 3381, 3543], "bonded_neighbours_Å": {"Si159": "H160 1.49, H161 1.49, N166 1.71, N134 1.71", "N166": "H176 1.01, C163 1.47, Si159 1.71"}, "bader_charges_e": {"Si159": 2.88, "N166": -1.62}, "gap_eV": {"r²SCAN+rVV10": 3.77, "HSE06-D3(BJ)": 4.18}, "band_edges_from_the_vacuum_eV": {"r²SCAN+rVV10": {"highest_filled": -4.35, "lowest_empty": -0.59}, "HSE06-D3(BJ)": {"highest_filled": -4.97, "lowest_empty": -0.79}}, "dipole_e_Å": 0.66}, {"state": "the first arriving gas", "is": "a molecule of NH₃", "lengths_Å": {"N177–H178": 1.01}, "stiff_vibrations_per_cm": [1663, 1665, 3449, 3570, 3574], "bonded_neighbours_Å": {"N177": "H179 1.01, H178 1.01, H180 1.01", "H178": "N177 1.01"}, "bader_charges_e": {"N177": -1.23, "H178": 0.41}, "homo_lumo_gap_eV": {"r²SCAN+rVV10": 6.21, "HSE06-D3(BJ)": 6.75}}, {"state": "the second arriving gas", "is": "a molecule of NH₃", "lengths_Å": {"N181–H182": 1.01}, "stiff_vibrations_per_cm": [1663, 1665, 3449, 3570, 3574], "bonded_neighbours_Å": {"N181": "H183 1.01, H182 1.01, H184 1.01", "H182": "N181 1.01"}, "bader_charges_e": {"N181": -1.23, "H182": 0.41}, "homo_lumo_gap_eV": {"r²SCAN+rVV10": 6.21, "HSE06-D3(BJ)": 6.75}}, {"state": "the adsorbed complex", "is": "a minimum off the path, the lowest that was found with the gas whole, which may lie at another site", "energy_eV": -0.75, "lengths_Å": {"H178–N181": 3.57, "N181–H182": 1.03, "N177–H178": 1.02, "H178–N133": 2.25, "N181–H155": 2.3}, "bonded_neighbours_Å": {"N133": "H136 1.02, H138 1.02, Si85 1.74", "H155": "N152 1.02", "N177": "H179 1.02, H180 1.02, H178 1.02", "H178": "N177 1.02", "N181": "H184 1.02, H183 1.02, H182 1.03", "H182": "N181 1.03"}, "bader_charges_e": {"N133": -1.64, "H155": 0.46, "N177": -1.25, "H178": 0.45, "N181": -1.31, "H182": 0.49, "sum over the atoms from the gas": 0.0}, "gap_eV": {"r²SCAN+rVV10": 3.58, "HSE06-D3(BJ)": 4.01}, "dipole_e_Å": 0.76}, {"state": "the path's start", "is": "a minimum", "energy_eV": -0.15, "lengths_Å": {"H178–N181": 2.02, "H182–N166": 2.28, "Si159–N177": 2.06, "N181–H182": 1.03, "N177–H178": 1.03, "Si159–N166": 1.77}}, {"state": "the saddle", "is": "a saddle", "energy_eV": 0.42, "lengths_Å": {"H178–N181": 1.15, "H182–N166": 1.58, "Si159–N177": 1.85, "N181–H182": 1.13, "N177–H178": 1.52, "Si159–N166": 1.85}, "angles_deg": {"H182–N181–H178": 96, "N177–H178–N181": 159, "N181–H182–N166": 159, "Si159–N166–H182": 95, "H178–N177–Si159": 97, "N166–Si159–N177": 114}, "imaginary_wavenumber_per_cm": 406, "bonded_neighbours_Å": {"Si159": "H161 1.54, H160 1.57, N134 1.74, N166 1.85, N177 1.85", "N166": "H176 1.02, C163 1.49, Si159 1.85", "N177": "H180 1.02, H179 1.02, Si159 1.85", "H178": "N181 1.15", "N181": "H184 1.01, H183 1.01, H182 1.13, H178 1.15", "H182": "N181 1.13"}, "bader_charges_e": {"Si159": 2.96, "N166": -1.46, "N177": -1.54, "H178": 0.54, "N181": -1.34, "H182": 0.54}, "gap_eV": {"r²SCAN+rVV10": 3.16, "HSE06-D3(BJ)": 3.48}, "dipole_e_Å": 1.33}, {"state": "intermediate 1", "is": "a minimum", "energy_eV": -0.24, "lengths_Å": {"H178–N181": 1.02, "H182–N166": 1.04, "Si159–N177": 1.76, "N181–H182": 2.0, "N177–H178": 2.27, "Si159–N166": 2.03}}, {"state": "the path's end", "is": "a minimum", "energy_eV": -0.6, "lengths_Å": {"H178–N181": 1.02, "H182–N166": 1.02, "Si159–N177": 1.73, "N181–H182": 2.9, "N177–H178": 5.18, "Si159–N166": 3.6}, "bonded_neighbours_Å": {"Si159": "H161 1.48, H160 1.49, N134 1.72, N177 1.73", "N166": "H176 1.02, H182 1.02, C163 1.47", "N177": "H180 1.01, H179 1.02, Si159 1.73", "H178": "N181 1.02", "N181": "H184 1.02, H183 1.02, H178 1.02", "H182": "N166 1.02"}, "bader_charges_e": {"Si159": 2.87, "N166": -1.2, "N177": -1.68, "H178": 0.45, "N181": -1.29, "H182": 0.42}, "gap_eV": {"r²SCAN+rVV10": 3.85, "HSE06-D3(BJ)": 4.33}, "dipole_e_Å": 0.48}, {"state": "the surface after the step", "is": "a minimum", "lengths_Å": {"Si159–N177": 1.73}, "stiff_vibrations_per_cm": [1572, 2151, 2202, 3371, 3460, 3595], "bonded_neighbours_Å": {"Si159": "H161 1.49, H160 1.49, N134 1.71, N177 1.73", "N177": "H180 1.01, H179 1.02, Si159 1.73"}, "bader_charges_e": {"Si159": 2.88, "N177": -1.67}, "gap_eV": {"r²SCAN+rVV10": 3.87, "HSE06-D3(BJ)": 4.3}, "band_edges_from_the_vacuum_eV": {"r²SCAN+rVV10": {"highest_filled": -4.44, "lowest_empty": -0.57}, "HSE06-D3(BJ)": {"highest_filled": -5.05, "lowest_empty": -0.75}}, "dipole_e_Å": 0.59}, {"state": "the first leaving gas", "is": "a molecule of C₄H₁₁N", "lengths_Å": {"H182–N166": 1.02}, "stiff_vibrations_per_cm": [1637, 3435, 3516], "bonded_neighbours_Å": {"N166": "H182 1.02, H176 1.02, C163 1.47", "H182": "N166 1.02"}, "bader_charges_e": {"N166": -1.18, "H182": 0.4}, "homo_lumo_gap_eV": {"r²SCAN+rVV10": 5.46, "HSE06-D3(BJ)": 5.94}}, {"state": "the second leaving gas", "is": "a molecule of NH₃", "lengths_Å": {"H178–N181": 1.01}, "stiff_vibrations_per_cm": [1664, 1665, 3450, 3571, 3574], "bonded_neighbours_Å": {"H178": "N181 1.01", "N181": "H183 1.01, H184 1.01, H178 1.01"}, "bader_charges_e": {"H178": 0.41, "N181": -1.23}, "homo_lumo_gap_eV": {"r²SCAN+rVV10": 6.21, "HSE06-D3(BJ)": 6.76}}]}, "structures": {"about": "Positions in Å of the reacting groups and the atoms that hold them, with the vacuum along +z. The slab is periodic in its plane, so two bonded atoms may be printed a cell apart. The minima and saddles are r²SCAN+rVV10's.", "the path's start": "N134 1.98 8.99 14.47; Si159 1.96 9.55 16.12; H160 2.21 11.04 15.91; H161 1.40 8.28 16.76; C162 3.30 7.90 19.00; C163 4.08 8.37 17.77; C164 4.22 7.20 16.78; C165 5.47 8.82 18.20; N166 3.40 9.52 17.15; H167 3.26 8.71 19.75; H168 2.28 7.63 18.73; H169 3.79 7.04 19.47; H170 4.74 6.36 17.24; H171 3.23 6.86 16.46; H172 4.77 7.52 15.89; H173 5.41 9.66 18.91; H174 6.06 9.15 17.34; H175 6.02 8.01 18.69; H176 4.05 10.28 16.96; N177 0.08 10.27 16.52; H178 0.20 10.70 17.46; H179 -0.19 11.00 15.85; H180 -0.65 9.56 16.58; N181 1.35 11.17 19.05; H182 2.17 10.70 18.65; H183 1.60 12.15 19.17; H184 1.21 10.79 19.98", "the saddle": "N134 1.98 8.96 14.46; Si159 1.86 9.42 16.13; H160 2.15 10.94 15.89; H161 1.54 8.00 16.63; C162 3.33 7.74 18.94; C163 4.11 8.37 17.78; C164 4.38 7.31 16.70; C165 5.44 8.90 18.30; N166 3.34 9.52 17.24; H167 3.20 8.46 19.76; H168 2.34 7.42 18.60; H169 3.86 6.88 19.34; H170 4.99 6.50 17.10; H171 3.44 6.89 16.34; H172 4.90 7.75 15.85; H173 5.28 9.67 19.07; H174 6.02 9.35 17.49; H175 6.04 8.10 18.74; H176 3.99 10.17 16.80; N177 0.30 10.00 16.94; H178 0.95 10.61 18.17; H179 -0.17 10.74 16.41; H180 -0.38 9.26 17.11; N181 1.79 10.93 18.89; H182 2.62 10.39 18.35; H183 1.93 11.93 18.89; H184 1.65 10.60 19.84", "the path's end": "N134 1.99 8.94 14.44; Si159 1.76 9.52 16.04; H160 2.79 10.57 16.30; H161 1.92 8.42 17.02; C162 5.46 7.78 18.82; C163 5.06 6.79 17.72; C164 3.80 6.04 18.13; C165 6.22 5.80 17.50; N166 4.75 7.56 16.50; H167 6.34 8.35 18.52; H168 4.64 8.48 19.00; H169 5.69 7.25 19.75; H170 3.97 5.46 19.05; H171 2.98 6.74 18.30; H172 3.49 5.34 17.35; H173 7.12 6.34 17.19; H174 5.97 5.08 16.71; H175 6.45 5.24 18.41; H176 4.29 6.96 15.82; N177 0.15 10.10 16.30; H178 5.30 9.90 16.86; H179 -0.17 10.93 15.82; H180 -0.22 10.06 17.23; N181 6.05 10.58 16.97; H182 5.60 7.86 16.04; H183 5.90 11.30 16.28; H184 5.91 11.01 17.88"}, "notes_on_the_results": {"doubts": ["The path's start lies 0.60 eV above the adsorbed complex. No path up to it was converged, so a higher saddle may lie there. Or a much easier way may start from that complex."]}, "run_times": ["search for the lowest product with the learned potential PET-MAD and D3(BJ), 2 runs (184 to 192 atoms): 765 to 855 s each on 16 vCPUs (AMD EPYC, Intel Xeon).", "first guesses at the step's saddles with the learned potential PET-MAD and D3(BJ), 2 runs (184 to 192 atoms): 577 to 615 s each on 16 vCPUs (AMD EPYC, Intel Xeon).", "relaxations with a learned potential, and not DFT, 3 runs (164 to 184 atoms): 56 to 79 s each on one shared H100.", "checks of the proposed structures with the learned potential PET-MAD and D3(BJ), 3 runs (184 to 192 atoms): 87 to 3,888 s each on 8 vCPUs (AMD EPYC, Intel Xeon).", "search for the step's paths with the learned potential PET-MAD and D3(BJ) (184 atoms): 4,980 s on 16 vCPUs (AMD EPYC).", "searches for saddles and their ends with a learned potential, and not DFT, 3 runs (184 atoms): 44 to 300 s each on one shared H100.", "single points of a molecule or a capped cluster in HSE06-D3(BJ), ωB97M-V, r²SCAN+rVV10, in a triple-zeta basis, in PySCF, 8 runs (4 to 29 atoms): 7 to 292 s each on 8 vCPUs (AMD EPYC, Intel Xeon).", "CCSD(T) of a molecule or a capped cluster in a triple-zeta basis, with MP2 in a quadruple-zeta one, in PySCF, 4 runs (21 to 29 atoms): 309 to 1,341 s each on 16 vCPUs (AMD EPYC).", "CCSD(T) of a molecule or a capped cluster in a triple-zeta basis, with MP2 in a quadruple-zeta one, in PySCF, 4 runs (4 to 16 atoms): 7 to 92 s each on 8 vCPUs (AMD EPYC, Intel Xeon)."]}